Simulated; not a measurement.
{"formula": "Ba2ZnAs2", "space_group": "Ibam", "property": "Seebeck coefficient against doping and temperature", "of": {"carriers": "holes"}, "method": {"name": "Boltzmann equation at a constant relaxation time, on r²SCAN's bands with spin–orbit coupling and without rVV10", "program": "The DFT code and BoltzTraP2 26.3.1", "known_error": "In our tests on 18 doped crystals with gaps under 1 eV in r²SCAN, it missed 76 measured coefficients by 24 μV/K in the median, and nine in ten by under 100."}, "notes": ["BoltzTraP2 interpolated the bands from 302 k-points that symmetry leaves distinct, and misses further points near the edges by about 1 meV.", "Each mass is that of one parabolic band with as many holes and the same conductivity or Seebeck coefficient. Those are of the holes alone, and count the undoped crystal's own among them.", "The values without an axis are for grains of all orientations side by side.", "While one sign of carrier conducts, the coefficient depends on how the relaxation time changes with energy, and not on its length. The second set of values has scattering in proportion to the density of states, which in doped crystals missed measurements by more, nearly always falling short, and sometimes had the wrong sign.", "The highest power factor is sought among the dopings of 10¹⁷ to 10²¹ per cm³ that give the coefficient the carriers' own sign, and leave the Fermi level within 0.5 eV of the gap.", "Doping only moves the Fermi level in the static crystal's bands, which is crude at 10²¹ per cm³. Phonon drag and polarons are left out, and whether the crystal can be so doped or so heated isn't calculated."], "caution": "Some of these results are doubtful; see the notes after them.", "structure": {"cell": {"a": 6.873, "b": 13.428, "c": 6.545}, "sites": [["Ba", "8j", 0.1959, 0.3609, 0], ["Zn", "4a", 0, 0, 0.25], ["As", "8j", 0.2012, 0.1074, 0]], "relaxed_in": "r²SCAN+rVV10", "starting_structure": "a measured one from the Crystallography Open Database"}, "values": {"net_doping_per_cm3": [1e+18, 1e+19, 1e+20, 1e+21], "seebeck_coefficient_microvolt_per_K": {"300 K": [622, 425, 238, 71], "600 K": [700, 503, 306, 113], "900 K": [288, 523, 339, 143]}, "seebeck_coefficient_with_scattering_by_density_of_states_microvolt_per_K": {"300 K": [520, 326, 161, 76], "600 K": [647, 460, 270, 105], "900 K": [-147, 455, 314, 126]}, "seebeck_coefficient_by_axis_microvolt_per_K": {"a": {"300 K": [669, 472, 280, 83], "600 K": [727, 530, 331, 126], "900 K": [284, 541, 358, 156]}, "b": {"300 K": [541, 344, 159, 51], "600 K": [645, 452, 260, 116], "900 K": [-207, 465, 327, 162]}, "c": {"300 K": [637, 440, 248, 69], "600 K": [702, 505, 307, 109], "900 K": [445, 526, 336, 136]}}, "conductivity_over_relaxation_time_1e18_per_ohm_m_s": {"300 K": [0.04, 0.4, 3.9, 34], "600 K": [0.035, 0.35, 3.4, 31], "900 K": [0.07, 0.32, 3.1, 28]}, "conductivity_over_relaxation_time_by_axis_1e18_per_ohm_m_s": {"a": {"300 K": [0.016, 0.16, 1.7, 21], "600 K": [0.019, 0.19, 1.9, 20], "900 K": [0.042, 0.19, 1.9, 19]}, "b": {"300 K": [0.025, 0.24, 1.9, 6.8], "600 K": [0.012, 0.12, 1.1, 7.2], "900 K": [0.04, 0.097, 0.9, 7.4]}, "c": {"300 K": [0.079, 0.79, 8.0, 73], "600 K": [0.073, 0.73, 7.3, 66], "900 K": [0.13, 0.66, 6.5, 58]}}, "undoped_seebeck_coefficient_microvolt_per_K": {"600 K": -11, "900 K": -2}, "undoped_seebeck_coefficient_with_scattering_by_density_of_states_microvolt_per_K": {"600 K": -580, "900 K": -335}, "undoped_seebeck_coefficient_by_axis_microvolt_per_K": {"a": {"600 K": 20, "900 K": -22}, "b": {"600 K": -515, "900 K": -435}, "c": {"600 K": 201, "900 K": 222}}, "undoped_conductivity_over_relaxation_time_1e18_per_ohm_m_s": {"600 K": 0.002, "900 K": 0.063}, "undoped_conductivity_over_relaxation_time_by_axis_1e18_per_ohm_m_s": {"a": {"600 K": 0.0011, "900 K": 0.039}, "b": {"600 K": 0.0015, "900 K": 0.05}, "c": {"600 K": 0.0035, "900 K": 0.1}}, "undoped_carriers_of_each_sign_per_cm3": {"600 K": 2.7e+16, "900 K": 9.5e+17}, "fermi_level_below_the_valence_band_top_eV": {"300 K": [-0.11, -0.05, 0.02, 0.13], "600 K": [-0.29, -0.17, -0.05, 0.12], "900 K": [-0.45, -0.31, -0.13, 0.09]}, "conductivity_mass_in_electron_masses": {"300 K": [0.71, 0.71, 0.73, 0.84], "600 K": [0.81, 0.81, 0.82, 0.91], "900 K": [0.9, 0.9, 0.91, 1.0]}, "seebeck_mass_in_electron_masses": {"300 K": [2.7, 2.7, 2.9, 2.4], "600 K": [2.5, 2.5, 2.5, 2.1], "900 K": [2.2, 2.2, 2.2, 1.9]}, "highest_power_factor_over_relaxation_time_1e10_W_per_m_K2_s": {"300 K": 28, "600 K": 48, "900 K": 61}, "doping_at_that_power_factor_per_cm3": {"300 K": 3e+20, "600 K": 5e+20, "900 K": 6e+20}, "seebeck_coefficient_at_that_power_factor_microvolt_per_K": {"300 K": 151, "600 K": 177, "900 K": 182}, "gap_of_these_bands_eV": 0.86}, "ground_state": {"method": "r²SCAN+rVV10", "program": "dft", "energy_above_hull_meV_per_atom": 0, "magnetic_order": "none"}, "notes_on_the_results": {"notes": ["The undoped crystal's own electrons and holes change the coefficient by 10 μV/K or more up to 10¹⁹ per cm³ at 900 K, and the second set's often at heavier doping and lower temperature too. Those values hang on the gap, and on giving electrons and holes the same relaxation time. r²SCAN usually makes a gap too narrow. HSE06 gives these bands a gap of 1.11 eV.", "The bands have a gap of 0.86 eV, against a gap of 0.91 eV without spin–orbit coupling.", "Within 0.3 eV of their top, the valence bands have maxima at Γ (one valley), at Γ (one valley, 0.04 eV lower), at the zone-boundary point k = (0, 1, 0) (one valley, 0.17 eV lower) and at the zone-boundary point k = (0, 1, 0) (one valley, 0.29 eV lower). Here k is in the reciprocal axes of the conventional cell. Valleys with a barrier of under 15 meV between them count as one.", "The undoped values hang on the gap, and the coefficient above all on the assumption that electrons and holes have the same relaxation time. At 600 K they hold only for a perfect crystal, since a real one's defects can outnumber so few carriers. At 300 K the gap is too wide for the sums to give them.", "The remaining notes are on the crystal's structure and ground state.", "Learned potentials relaxed some other structures of this formula and put them higher, and DFT didn't calculate them, so one may still be lower.", "At its size, the gap in r²SCAN+rVV10 is typically 20 to 40% too narrow, by our tests, and can be under half the real one."]}, "run_times": {"this_property": ["r²SCAN single point, 2 runs (10 atoms): 10 s (32 k-points) and 14 s (128 k-points) on 4 vCPUs (AMD EPYC).", "r²SCAN single point with band energies (10 atoms, 75 k-points, bands at 97 k-points): 16 s on 16 vCPUs (AMD EPYC).", "r²SCAN single point with band energies (10 atoms, 75 k-points, bands at 30 k-points): 16 s on 4 vCPUs (AMD EPYC).", "r²SCAN+SOC single point with band energies, 4 runs (10 atoms, 72 k-points): from 11 s (bands at 6 k-points) to 73 s (bands at 188 k-points) on 16 vCPUs (AMD EPYC), summing to 2.6 min.", "BoltzTraP2, band interpolation and Boltzmann transport (10 atoms, 10 bands, 302 irreducible k-points): 10 s on 4 vCPUs (AMD EPYC).", "BoltzTraP2, band interpolation and search for valleys (10 atoms, 10 bands, 302 irreducible k-points): 7 s on 4 vCPUs (AMD EPYC).", "Together these used 50 vCPU-minutes."]}}